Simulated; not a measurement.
{"formula": "MnO(OH)", "space_group": "Pnma", "property": "magnetic ordering temperature, exchange couplings and magnons", "method": {"name": "r²SCAN+U (U = 1.7 eV on Mn) fit to collinear orders' energies, with a classical Monte Carlo", "program": "The DFT code and UppASD 6.0.2", "known_error": "On oxides and fluorides with a U it was mostly too low, and came within a quarter of the measured ordering temperature for 7 of 9 in our first test but only 1 of 11 in a second, where it gave 0.1 to 2 times the measured one, and it was far too high for a ferromagnetic iodide."}, "notes": ["These values belong to the calculated collinear order, which may well not be the real one, and another order would have others.", "The couplings are from the energies of collinear orders, with the relaxed crystal held. 21 runs were made, in cells of up to 32 atoms. The k-meshes have 36 to 72 points. The order's distortion, which is averaged out of the structure, is left out of these runs too. It lowers the calculated order, so the model can understate that order's stability and its ordering temperature.", "The model leaves out anisotropy, which can hold a collinear order against a small gain.", "The Curie–Weiss temperature is much rougher than an ordering temperature, and can have the wrong sign where couplings compete.", "A coupling's neighbours are the number of such pairs that an atom of its first site has, on average.", "With the same couplings, quantum spins S would have mean-field and Curie–Weiss temperatures (S + 1)/S times as large as these classical ones.", "With a U the couplings and magnons may still be too strong. Classical spins order too low, which can hide that in the temperature.", "The remaining notes are on the crystal's structure and ground state.", "In our tests on oxides, the gap in r²SCAN with a U missed measured ones by 0.5 eV on average, and was about as often too wide as too narrow.", "r²SCAN+U can choose the wrong magnetic order, or give one to a crystal that really has none."], "caution": "Some of these results are doubtful; see the notes after them.", "structure": {"cell": {"a": 10.763, "b": 2.882, "c": 4.565}, "sites": [["Mn", "4c", 0.1408, 0.25, 0.0531], ["O", "4c", 0.3132, 0.25, 0.8022], ["O", "4c", 0.4284, 0.25, 0.3075], ["H", "4c", 0.3934, 0.25, 0.1034]], "relaxed_in": "r²SCAN+U (U = 1.7 eV on Mn)", "starting_structure": "a measured one from the Crystallography Open Database"}, "values": {"neel_temperature_K": null, "mean_field_temperature_K": null, "curie_weiss_temperature_K": -162, "model_keeps_the_order": false, "magnon_bandwidth_meV": null, "mean_spins_with_what_they_induce_μB": {"Mn": 4.0}, "chief_couplings": [{"pair": "Mn–Mn", "distance_Å": 2.88, "neighbours": 2, "spins": "opposed", "J_meV": -13.9}, {"pair": "Mn–Mn", "distance_Å": 3.39, "neighbours": 2, "spins": "half opposed", "J_meV": 2.0}, {"pair": "Mn–Mn", "distance_Å": 3.58, "neighbours": 4, "spins": "half opposed", "J_meV": -4.8}, {"pair": "Mn–Mn", "distance_Å": 4.56, "neighbours": 2, "spins": "opposed", "J_meV": 0.35}, {"pair": "Mn–Mn", "distance_Å": 5.28, "neighbours": 2, "spins": "half opposed", "J_meV": -0.2}, {"pair": "Mn–Mn", "distance_Å": 5.4, "neighbours": 4, "spins": "parallel", "J_meV": 0.11}, {"pair": "Mn–Mn", "distance_Å": 5.67, "neighbours": 2, "spins": "parallel", "J_meV": 0.08}, {"pair": "Mn–Mn", "distance_Å": 6.05, "neighbours": 2, "spins": "opposed", "J_meV": -0.04}, {"pair": "Mn–Mn", "distance_Å": 6.36, "neighbours": 4, "spins": "opposed", "J_meV": -0.03}, {"pair": "Mn–Mn", "distance_Å": 6.7, "neighbours": 4, "spins": "parallel", "J_meV": 0.15}]}, "ground_state": {"method": "r²SCAN+U", "program": "dft", "energy_above_hull_meV_per_atom": 0, "magnetic_order": "antiferromagnetic"}, "notes_on_the_results": {"notes": ["They are fitted to E = −Σ J e·e over pairs of unit vectors, so a positive J favours parallel spins. There are 10 couplings, out to 6.7 Å, which take in those of longer bonds. The fit has no separate term for 5 bonds within that reach, the shortest at 5.30 Å, so their couplings are either missing or taken in by others. The model lacks a coupling between spins two steps apart along a row of neighbours, at 5.8 Å, which no order in a merely doubled cell can show. The fit misses the energies by 0.01 meV per spin, where those energies span 39 meV per spin.", "All of one atom's couplings add up to: Mn +28.5 meV. In such a sum each counts as positive where it favours this order. In the model, parallel spins lie 35 meV per spin above this order, with the structure held.", "Cooled in UppASD, the model ends in a spiral or canted state, 1.1 meV per spin below this order. That gain is 7.4% of the cooled state's energy. In that state the Mn–Mn pairs at 3.58 Å that are parallel in this order have a mean cosine of −0.22, and the Mn–Mn pairs at 3.58 Å that are opposed in this order have a mean cosine of −0.22.", "In a classical Monte Carlo (UppASD) the cooled state orders at 36 K, against 119 K in mean field. Since that state isn't the collinear order that was calculated, neither of its temperatures is given as a value.", "The remaining notes are on the crystal's structure and ground state.", "In its magnetic order, a distortion strains the crystal by up to 0.4%, which is averaged out in the structure that is given."]}, "run_times": {"this_property": ["r²SCAN+U single point, 13 runs (32 atoms, spin-polarised): from 8 s (36 k-points) to 18 s (40 k-points) on 16 vCPUs (AMD EPYC), summing to 2.4 min.", "r²SCAN+U single point, 8 runs (spin-polarised): from 11 s (16 atoms, 72 k-points) to 22 s (32 atoms, 40 k-points) on 4 vCPUs (AMD EPYC), summing to 2.3 min.", "UppASD, classical Heisenberg Monte Carlo temperature scan with the model's ground state (8 spins and 112 couplings per cell, supercells of some thousands of spins): 35 s on 16 vCPUs (AMD EPYC).", "Together these used 58 vCPU-minutes."]}}